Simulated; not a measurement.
{"formula": "HfZr2In", "space_group": "P4/mmm", "property": "relaxed structure and formation energy", "method": {"name": "r²SCAN", "program": "dft", "known_error": "On alloys and other crystals with few anions or none in our tests, it missed measured formation enthalpies by 0.05 eV per atom and volumes by 1.5% on average. Its competing phases and elements may have used any of our builds. Put on one zero, their energies agreed within 0.13 meV per atom in nine of ten, but about one magnetic run in fifty ended in another state."}, "notes": ["A learned potential took the relaxation's first steps, and DFT finished it. No distortion of lower symmetry was looked for, except any that an order of spins or orbitals brings, so the crystal may be unstable against one.", "The values with spin–orbit coupling rest on a further run, with no atom moved. All the others leave it out.", "The hull is built from a list of measured and predicted phases of these elements, in the same method. Most of those were relaxed by a learned potential and then loosely by DFT, which in a few left the potential's cell as it was.", "In our tests the cohesive energies of 22 transition metals missed by 0.4 eV per atom on average, and a compound carries its elements' errors in proportion.", "The states at the Fermi level are averaged over about 0.1 eV.", "The formation energy is relative to hcp Hf, ω-Zr (lower in r²SCAN than its usual form) and tetragonal In."], "structure": {"cell": {"a": 3.163, "c": 9.075}, "sites": [["Hf", "1a", 0, 0, 0], ["Zr", "2h", 0.5, 0.5, 0.2483], ["In", "1b", 0, 0, 0.5]], "relaxed_in": "r²SCAN", "before_relaxation": {"source": "a calculated one from the Alexandria database", "space_group": "P4/mmm", "cell": {"a": 3.164, "c": 9.119}, "sites": [["Hf", "1a", 0, 0, 0], ["Zr", "2h", 0.5, 0.5, 0.247], ["In", "1b", 0, 0, 0.5]]}}, "values": {"formation_energy_eV_per_atom": -0.212, "energy_above_hull_meV_per_atom": 50, "cohesive_energy_eV_per_atom": 5.25, "band_gap_eV": 0.0, "states_at_fermi_level_per_eV_per_atom": 0.91, "unenhanced_sommerfeld_coefficient_mJ_per_K2_per_mol_of_atoms": 2.14, "density_g_per_cm3": 8.7, "volume_Å3_per_atom": 22.7, "magnetic_order": "none", "formation_energy_with_spin_orbit_eV_per_atom": -0.217, "band_gap_with_spin_orbit_eV": 0.0, "states_at_fermi_level_with_spin_orbit_per_eV_per_atom": 0.93, "dimensions_of_bonding": 3, "is_polar": false, "nearest_neighbours_Å": {"Hf–Hf": 3.16, "In–In": 3.16, "Zr–Zr": 3.16}, "neighbours": {"Hf": "4 Hf at 3.16 Å and 8 Zr at 3.18 Å [cuboctahedron]", "Zr": "4 Zr at 3.16 Å, 4 Hf at 3.18 Å and 4 In at 3.20 Å [cuboctahedron]", "In": "4 In at 3.16 Å and 8 Zr at 3.20 Å [cuboctahedron]"}, "lowest_mixture_of_other_formulas": [{"formula": "Zr5In3", "space_group": "I4/mcm", "share_of_atoms": 0.5, "formation_energy_eV_per_atom": -0.375, "structure_is_by_analogy": true}, {"formula": "Zr3In", "space_group": "Pm-3m", "share_of_atoms": 0.25, "formation_energy_eV_per_atom": -0.298, "structure_is_from": "the Materials Project"}, {"formula": "Hf", "share_of_atoms": 0.25}], "energy_above_that_mixture_meV_per_atom": 50}, "notes_on_the_results": {"notes": ["Another structure of this formula, one from OQMD in space group P4/mmm too but with its atoms arranged differently, lies 44 meV per atom below the crystal. That structure has a formation energy of −0.256 eV per atom and 22.0 Å³ per atom, and is listed with 4 atoms in its primitive cell. On its own mesh of k-points, that structure's gap is zero in r²SCAN.", "No lower state came from starting with parallel or opposed spins."]}, "run_times": {"relaxation_and_ground_state": ["The learned potential PET-MAD, first guess at the structure, which DFT may not use (4 atoms): 11 s on 4 vCPUs (AMD EPYC).", "r²SCAN single point, 18 runs: from 7 s (4 atoms, 384 k-points, light settings) to 26 s (8 atoms, 200 k-points, spin-polarised, light settings) on 4 vCPUs (Intel Xeon), summing to 4.7 min.", "r²SCAN relaxation (4 atoms, 392 k-points, 6 steps): 29 s on 4 vCPUs (Intel Xeon).", "r²SCAN relaxation (4 atoms, 2,250 k-points, 6 steps): 9 s on 16 vCPUs (AMD EPYC).", "r²SCAN single point with band energies (4 atoms, 486 k-points, bands at 234 k-points): 23 s on 4 vCPUs (Intel Xeon).", "r²SCAN single point with density of states (4 atoms, 1,600 k-points): 24 s on 4 vCPUs (Intel Xeon).", "r²SCAN+SOC single point with density of states (4 atoms, 1,600 k-points): 18 s on 16 vCPUs (Intel Xeon).", "Together these used 32 vCPU-minutes."]}}